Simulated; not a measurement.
{"formula": "ZnV2O6", "space_group": "C2/m", "property": "Seebeck coefficient against doping and temperature", "of": {"carriers": "electrons"}, "method": {"name": "Boltzmann equation at a constant relaxation time, on r²SCAN's bands with spin–orbit coupling", "program": "The DFT code and BoltzTraP2 26.3.1"}, "notes": ["BoltzTraP2 interpolated the bands from 401 k-points that symmetry leaves distinct, and misses further points near the edges by about 1 meV.", "Each mass is that of one parabolic band with as many electrons and the same conductivity or Seebeck coefficient.", "The values without an axis are for grains of all orientations side by side. In so low a symmetry the axes are the conductivity's principal ones, which are found anew at each doping and temperature.", "While one sign of carrier conducts, the coefficient depends on how the relaxation time changes with energy, and not on its length. The second set of values has scattering in proportion to the density of states, which in doped crystals missed measurements by more, nearly always falling short, and sometimes had the wrong sign.", "Doping only moves the Fermi level in the static crystal's bands, which is crude at 10²¹ per cm³. Phonon drag and polarons are left out, and whether the crystal can be so doped or so heated isn't calculated.", "The remaining notes are on the crystal's structure and ground state.", "A measured crystal that otherwise matches it is reported with a distortion to a lower symmetry, which the calculated one lacks.", "In our tests on thirteen oxides of pentavalent V, the gap in r²SCAN was from 13% narrower than the measured one to 30% wider, and more often wider."], "caution": "Some of these results are doubtful; see the notes after them.", "values": {"net_doping_per_cm3": [1e+18, 1e+19, 1e+20, 1e+21], "seebeck_coefficient_microvolt_per_K": {"300 K": [-781, -583, -385, -194], "600 K": [-860, -661, -463, -267], "900 K": [-892, -694, -495, -297]}, "seebeck_coefficient_with_scattering_by_density_of_states_microvolt_per_K": {"300 K": [-731, -533, -337, -164], "600 K": [-844, -645, -448, -257], "900 K": [-889, -691, -493, -296]}, "seebeck_coefficient_by_axis_microvolt_per_K": {"best conducting": {"300 K": [-792, -594, -396, -206], "600 K": [-871, -673, -475, -278], "900 K": [-900, -702, -503, -305]}, "second": {"300 K": [-754, -555, -357, -161], "600 K": [-817, -619, -421, -224], "900 K": [-857, -659, -461, -264]}, "third": {"300 K": [-776, -578, -380, -189], "600 K": [-850, -652, -454, -258], "900 K": [-882, -684, -485, -287]}}, "conductivity_over_relaxation_time_1e18_per_ohm_m_s": {"300 K": [0.0073, 0.073, 0.73, 6.7], "600 K": [0.006, 0.06, 0.59, 5.8], "900 K": [0.0055, 0.055, 0.55, 5.4]}, "conductivity_over_relaxation_time_by_axis_1e18_per_ohm_m_s": {"best conducting": {"300 K": [0.015, 0.15, 1.4, 14], "600 K": [0.013, 0.13, 1.3, 13], "900 K": [0.013, 0.12, 1.2, 12]}, "second": {"300 K": [0.0054, 0.054, 0.53, 4.6], "600 K": [0.0033, 0.033, 0.32, 3.0], "900 K": [0.0025, 0.025, 0.25, 2.4]}, "third": {"300 K": [0.0021, 0.021, 0.21, 1.9], "600 K": [0.0016, 0.016, 0.16, 1.6], "900 K": [0.0014, 0.014, 0.14, 1.4]}}, "fermi_level_above_the_conduction_band_bottom_eV": {"300 K": [-0.18, -0.12, -0.06, 0.01], "600 K": [-0.4, -0.29, -0.17, -0.04], "900 K": [-0.65, -0.47, -0.29, -0.1]}, "conductivity_mass_in_electron_masses": {"300 K": [3.8, 3.8, 3.9, 4.2], "600 K": [4.7, 4.7, 4.7, 4.9], "900 K": [5.2, 5.2, 5.2, 5.2]}, "seebeck_mass_in_electron_masses": {"300 K": [9.3, 9.3, 9.3, 9.1], "600 K": [8.5, 8.5, 8.5, 8.4], "900 K": [7.3, 7.3, 7.3, 7.2]}, "highest_power_factor_over_relaxation_time_1e10_W_per_m_K2_s": {"300 K": 25, "600 K": 41, "900 K": 48}, "doping_at_that_power_factor_per_cm3": {"300 K": 1e+21, "600 K": 1e+21, "900 K": 1e+21}, "seebeck_coefficient_at_that_power_factor_microvolt_per_K": {"300 K": -194, "600 K": -267, "900 K": -297}, "gap_of_these_bands_eV": 2.62}, "structure": {"cell": {"a": 9.265, "b": 3.477, "c": 6.633, "beta": 110.34}, "sites": [["Zn", "2a", 0, 0, 0], ["V", "4i", 0.1958, 0, 0.6607], ["O", "4i", 0.0379, 0, 0.7276], ["O", "4i", 0.3059, 0, 0.4325], ["O", "4i", 0.3458, 0, 0.8888]], "relaxed_in": "r²SCAN", "starting_structure": "a measured one from the Crystallography Open Database"}, "ground_state": {"method": "r²SCAN", "program": "dft", "energy_above_hull_meV_per_atom": 4, "magnetic_order": "none"}, "notes_on_the_results": {"notes": ["The bands have a gap of 2.62 eV, against a gap of 2.62 eV without spin–orbit coupling.", "Within 0.3 eV of their bottom, the conduction bands have minima at a point near k = (0.52, 0.38, −0.55) (4 valleys), at a point near k = (0.61, 0.46, 0.1) (4 valleys, 0.08 eV higher) and at the zone-boundary point k = (0, 0, 0.5) (one valley, 0.10 eV higher). Here k is in the reciprocal axes of the conventional cell. Valleys with a barrier of under 15 meV between them count as one.", "The highest power factor is sought among the dopings of 10¹⁷ to 10²¹ per cm³ that give the coefficient the carriers' own sign, and leave the Fermi level within 0.5 eV of the gap. At 300, 600 and 900 K it is still rising at one of those limits.", "The remaining notes are on the crystal's structure and ground state.", "The crystal's relaxation began in space group C2 with 9 atoms in the primitive cell, and ended within 0.03 Å of the higher symmetry of space group C2/m."], "on_the_method": {"known_error": "In our only tests with gaps over 1 eV in r²SCAN, on three oxides and TiCoSb, whose gaps reach 2.2 eV, it fell short of all 14 measured coefficients, typically by a third."}}, "run_times": {"this_property": ["r²SCAN+SOC single point with band energies, 2 runs (9 atoms, 108 k-points): 16 s (bands at 134 k-points) and 22 s (bands at 295 k-points) on 16 vCPUs (AMD EPYC).", "BoltzTraP2, band interpolation and Boltzmann transport (9 atoms, 11 bands, 401 irreducible k-points): 8 s on 4 vCPUs (AMD EPYC).", "BoltzTraP2, band interpolation and search for valleys (9 atoms, 11 bands, 401 irreducible k-points): 4 s on 4 vCPUs (AMD EPYC).", "Together these used 11 vCPU-minutes."]}}